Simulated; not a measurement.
{"material": "amorphous B₅₁Ti₂₅Al₂₄ oxide", "family": "silicate glasses and oxynitrides", "design": {"base": "B", "second": "Al", "second_percent": 24, "third": "Ti", "third_percent": 25, "fourth": null, "fourth_percent": 0, "nitrogen": 0}, "nominal_atomic_percent": {"Al": 9.14, "B": 19.43, "O": 61.9, "Ti": 9.52}, "method": "One cell of this glass, which learned potentials quenched from the melt and DFT then relaxed. One cell's values scatter about the glass's. Springs kept the hot anions from pairing. So fast a quench leaves more disorder than a real glass has, and the composition may really crystallise or unmix. VASP then calculated the cells in r²SCAN+rVV10 at one k-point, without spin. A cell counts as relaxed if no force is over 0.15 eV/Å. A learned potential proposes how the ions follow a strain or a field, and directions in which it slides are pinned. That can leave one cell's modulus a fifth too high. The moduli are Voigt's averages, an upper bound. Neighbours are counted within 1.32 times the cation's usual distance to its three nearest anions, and their means are over the cations. The mean bond length averages each kind of bond's median. The formation energy is from the elements' crystals and molecules, whose runs had their own cutoff and k-meshes, with no correction. The electrons' responses are plain r²SCAN's. The spectrum is of independent electrons on a finer mesh, with the empty bands raised by HSE06's shift. Tauc's line is fitted where α is 30,000 to 200,000 per cm, and no gap is given where it ends well below the cells' lowest transitions. The index is at 633 nm, from ε∞ in a finite field, with that spectrum's dispersion.", "check_against_measurements": {"summary": "Against measurements on dense films and bulk glasses of oxides and oxynitrides, this method's mean error, and its root-mean-square error in a change, were: density 1% low and 5% (45 cases); Young's modulus 18% low and 21% (29 cases); index 1% high and 3% (34 cases); dielectric constant κ 3% low and 37% (76 cases); Tauc gap 13% low and 23% (31 cases, and 1 with no value). Over amorphous materials of all sorts, they were 1% high and 2% for 50 bond lengths, and 1% high and 13% for 53 coordination numbers. No formation energy or thermal conductivity was compared.", "properties": {"density": {"bar": "met", "least_change_taken_as_resolved": "12%"}, "Young's modulus": {"bar": "missed, with an error in a change of 21% (23% among films), against a bar of 11% and 64% for predicting no change", "least_change_taken_as_resolved": "26%"}, "refractive index": {"bar": "missed, with an error in a change of 4.1% among films, against a bar of 3.5% and 19% for predicting no change", "least_change_taken_as_resolved": "7%"}, "dielectric constant κ": {"bar": "missed, with an error in a change of 37% (45% among films), against a bar of 15% and 90% for predicting no change", "least_change_taken_as_resolved": "57%"}, "Tauc gap": {"bar": "missed, with an error in a change of 23%, against a bar of 9% and 39% for predicting no change", "least_change_taken_as_resolved": "26%"}, "mean bond length": {"bar": "missed, with an error in a change of 2.7% among films, against a bar of 2% and 22% for predicting no change", "least_change_taken_as_resolved": "4%"}, "mean coordination number": {"bar": "missed, with an error in a change of 13% (15% among films), against a bar of 10% and 69% for predicting no change", "least_change_taken_as_resolved": "17%"}}}, "atoms_in_the_cell": {"Al": 9, "B": 19, "O": 60, "Ti": 9}, "density_g_per_cm3": 2.673, "mean_coordination": 3.919, "mean_bond_length_angstrom": 1.667, "formation_energy_ev_per_atom": -2.845, "static_dielectric_constant": 8.044, "refractive_index": 1.765, "tauc_gap_ev": 4.067, "electronic_dielectric_constant": 3.018, "hse06_gap_between_levels_at_gamma_ev": 3.81, "failures": ["It gave no elastic constants. They came out unstable, which this method's noise can cause."], "structure_from_the_learned_potential": {"cubic_cell_side_angstrom": 10.39, "positions_angstrom": {"Al": [[7.898, 6.507, 2.009], [7.868, 0.213, 7.662], [7.976, 0.995, 0.396], [0.062, 4.912, 2.994], [3.816, 7.032, 4.676], [6.285, 3.109, 7.184], [9.623, 7.226, 7.063], [2.942, 8.494, 10.302], [10.157, 10.069, 10.144]], "B": [[8.82, 3.749, 6.857], [7.057, 6.608, 8.352], [4.763, 3.398, 9.742], [1.853, 2.538, 2.176], [2.994, 8.187, 2.211], [1.479, 2.025, 10.24], [3.51, 9.175, 7.788], [8.109, 3.607, 1.977], [1.138, 5.233, 8.097], [6.451, 7.136, 4.107], [3.577, 0.992, 5.674], [3.885, 2.814, 4.27], [0.243, 4.927, 0.012], [8.537, 9.01, 1.87], [1.862, 4.085, 4.288], [10.037, 1.767, 6.478], [8.867, 6.81, 4.532], [4.224, 4.706, 2.925], [1.102, 8.8, 8.32]], "O": [[6.044, 3.676, 9.911], [0.628, 1.822, 5.539], [9.291, 3.591, 2.825], [4.77, 4.034, 7.334], [3.509, 9.177, 1.438], [2.225, 4.636, 7.514], [4.353, 2.126, 9.343], [7.399, 9.589, 6.037], [6.537, 9.454, 8.34], [9.242, 0.653, 6.563], [8.09, 9.089, 3.158], [6.574, 1.499, 7.941], [10.248, 8.644, 7.873], [4.22, 5.508, 3.978], [4.324, 1.613, 4.703], [8.784, 4.164, 5.577], [5.463, 7.743, 4.884], [1.036, 5.097, 4.524], [7.757, 4.009, 7.767], [8.774, 0.384, 9.249], [1.209, 8.971, 9.716], [0.079, 9.766, 4.227], [7.529, 6.843, 4.913], [7.905, 7.294, 7.525], [8.134, 2.66, 0.818], [6.542, 2.805, 5.523], [3.743, 4.333, 9.57], [1.259, 5.333, 9.516], [3.987, 5.167, 1.643], [3.579, 1.446, 6.967], [9.19, 6.261, 3.294], [0.586, 5.285, 1.275], [4.48, 9.065, 6.861], [9.761, 2.838, 7.297], [1.84, 1.335, 2.759], [8.372, 1.26, 4.062], [2.023, 2.831, 0.843], [1.726, 2.345, 8.928], [2.208, 8.815, 7.529], [0.105, 5.814, 7.526], [6.971, 3.445, 2.829], [2.746, 10.382, 5.295], [7.404, 6.048, 9.504], [6.398, 6.876, 2.805], [7.952, 4.932, 1.275], [9.652, 4.248, 9.83], [2.961, 7.99, 3.524], [3.833, 9.59, 9.092], [3.388, 6.882, 9.44], [4.309, 3.335, 3.093], [3.521, 6.59, 6.391], [2.839, 3.424, 4.989], [8.535, 7.881, 1.144], [1.632, 3.674, 2.939], [6.294, 0.509, 0.248], [9.045, 10.158, 1.231], [5.753, 6.69, 7.849], [9.733, 7.392, 5.352], [0.722, 1.009, 0.198], [2.329, 7.27, 1.294]], "Ti": [[5.455, 0.42, 9.132], [3.107, 2.935, 7.951], [7.832, 3.027, 4.335], [6.201, 8.372, 6.7], [1.323, 0.591, 4.361], [2.76, 5.649, 0.456], [8.69, 10.051, 4.63], [4.021, 5.761, 7.818], [7.807, 4.278, 9.879]]}}, "structure_relaxed_by_dft": {"cubic_cell_side_angstrom": 10.453, "positions_angstrom": {"Al": [[8.021, 6.487, 2.112], [7.809, 0.318, 7.573], [8.042, 1.031, 0.288], [10.434, 4.988, 3.108], [3.831, 7.067, 4.659], [6.311, 3.148, 7.177], [9.762, 7.412, 7.337], [3.111, 8.449, 10.382], [10.059, 9.984, 9.828]], "B": [[8.849, 3.806, 6.87], [7.093, 6.673, 8.395], [4.881, 3.264, 9.821], [1.599, 2.508, 2.173], [3.081, 8.175, 2.246], [1.317, 1.928, 10.186], [3.556, 9.184, 7.819], [8.164, 3.594, 1.957], [1.317, 5.427, 8.45], [6.509, 7.232, 4.19], [3.536, 1.012, 5.738], [3.902, 2.814, 4.304], [0.201, 5.134, 0.174], [8.585, 9.021, 1.744], [1.863, 4.091, 4.256], [10.066, 1.863, 6.485], [8.92, 6.874, 4.767], [4.368, 4.697, 2.928], [1.245, 8.795, 8.525]], "O": [[6.171, 3.488, 9.957], [0.641, 1.814, 5.59], [9.291, 3.657, 2.886], [4.807, 4.076, 7.369], [3.587, 9.168, 1.464], [2.325, 4.776, 7.764], [4.36, 2.04, 9.386], [7.401, 9.719, 5.995], [6.559, 9.527, 8.285], [9.149, 0.843, 6.505], [8.165, 9.228, 3.033], [6.472, 1.511, 7.876], [10.335, 8.933, 8.206], [4.216, 5.562, 3.925], [4.302, 1.607, 4.762], [8.784, 4.215, 5.585], [5.455, 7.813, 4.883], [1.039, 5.09, 4.556], [7.789, 4.017, 7.796], [8.702, 0.502, 9.141], [1.403, 8.743, 9.873], [10.416, 9.762, 4.445], [7.573, 7.118, 5.086], [8.062, 7.399, 7.764], [8.334, 2.679, 0.782], [6.55, 2.865, 5.503], [3.866, 4.209, 9.695], [1.415, 5.331, 9.884], [4.361, 5.105, 1.601], [3.52, 1.496, 7.02], [9.183, 6.305, 3.518], [0.22, 5.513, 1.442], [4.494, 9.108, 6.857], [9.865, 2.968, 7.292], [1.552, 1.32, 2.8], [8.459, 1.323, 3.957], [1.638, 2.724, 0.822], [1.691, 2.444, 8.957], [2.235, 8.834, 7.597], [0.42, 6.248, 7.941], [6.999, 3.346, 2.762], [2.699, 0.006, 5.351], [7.205, 6.028, 9.557], [6.528, 6.854, 2.923], [7.927, 4.939, 1.296], [9.686, 4.598, 9.846], [2.936, 8.059, 3.567], [3.918, 9.569, 9.129], [3.662, 6.861, 9.472], [4.388, 3.337, 3.153], [3.552, 6.62, 6.36], [2.835, 3.441, 4.97], [8.592, 7.813, 1.152], [1.623, 3.703, 2.891], [6.35, 0.537, 0.173], [9.045, 10.096, 0.956], [5.868, 6.755, 7.704], [9.834, 7.314, 5.623], [0.715, 0.76, 10.263], [2.613, 7.13, 1.338]], "Ti": [[5.47, 0.403, 9.149], [3.118, 2.968, 8.07], [7.847, 3.049, 4.308], [6.242, 8.459, 6.692], [1.24, 0.53, 4.436], [3.172, 5.634, 0.4], [8.638, 10.168, 4.555], [4.117, 5.803, 7.754], [7.864, 4.353, 9.944]]}}, "run_times": ["melt and quench on the learned potential PET-MAD-S 1.6 (with VASP's single points, to correct its pressure), 6 runs (97 to 100 atoms): 6,352 to 8,248 s each on 4 vCPUs (AMD EPYC).", "r²SCAN+rVV10 relaxation in VASP, 6 runs (97 to 100 atoms): 403 to 1,214 s each on 16 vCPUs (AMD EPYC, Intel Xeon).", "r²SCAN response to a field in VASP, 4 runs (97 to 100 atoms): 625 to 1,627 s each on 16 vCPUs (AMD EPYC, Intel Xeon).", "r²SCAN+rVV10 force constants in VASP, 4 runs (97 to 100 atoms): 426 to 655 s each on 16 vCPUs (AMD EPYC, Intel Xeon).", "r²SCAN+rVV10 elastic constants in VASP, 5 runs (97 to 100 atoms): 808 to 1,189 s each on 16 vCPUs (AMD EPYC).", "HSE06 levels in VASP, 4 runs (97 to 100 atoms): 159 to 177 s each on 16 vCPUs (AMD EPYC).", "r²SCAN optical spectrum in VASP, 4 runs (97 to 100 atoms): 362 to 618 s each on 16 vCPUs (AMD EPYC, Intel Xeon).", "r²SCAN response to a field in VASP (again, by damped steps, as the Born charges had missed their sum rule) (100 atoms): 2,001 s on 16 vCPUs (AMD EPYC).", "r²SCAN+rVV10 elastic constants in VASP, with no result: 1,038 s on 16 vCPUs (AMD EPYC)."]}